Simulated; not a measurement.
{"fragment": "cyclo[C(CH2CH3)CH2CH2CHCH]", "formula": "C7H11", "face": "Ru(10-15)", "about": "Part of a network of reactions for the thermal atomic layer deposition of Ru on itself. The slab was cut from the crystal at rev-vdW-DF2's lattice (a = 2.711, c = 4.276 Å), and is 7.2 Å thick, with its lowest 50% of atoms held. It has narrow (0001) terraces, between steps of both close-packed sorts. In rev-vdW-DF2's tests of this slab with Cl, CO and an adatom, a finer k-mesh than the energies' moved an energy of adsorption by up to 0.01 eV (0.6%), a wider cell (where the site was the same) by 0.01 eV (0.6%), and more held layers by 0.13 eV (7.0%), where the percentages are of those energies' mean size.", "method": "Plane-wave PAW DFT. rev-vdW-DF2 made the structures and vibrations, from starts that learned potentials proposed, and r²SCAN+rVV10, optB88-vdW and RPBE are single points on those structures. optB88-vdW is close kin to rev-vdW-DF2, so their agreement shows little, and RPBE has no dispersion, so it binds large fragments too weakly. A star marks what is adsorbed. Each fragment is alone in its cell on a clean face, where a film that grows is crowded and rough. Energies are electronic, with no zero-point energy unless they say so. The slab is Ru80, with its lowest 40 atoms held, in a cell of 1.35 nm² by 25 Å, with a dipole correction. Its k-mesh is 2×2 shifted for structures and 3×3 for energies, which are extrapolated from a Gaussian smearing of 0.2 eV. Each energy had a search for lower electronic states. rev-vdW-DF2's also tested for a magnet, and the other methods have spin only where it found one. Free molecules and solids were relaxed in rev-vdW-DF2 too, in cells and meshes of their own, and each method has one cutoff for them and the slab. Atoms count as bonded within 1.22 times the sum of their covalent radii plus 0.1 Å, and hollows of different stacking aren't told apart. Wavenumbers are with the slab held still, so by the reduced mass the stretch of a bond to one of its atoms is too low, by up to about half where that atom is much the lighter.", "search": "The learned potential PET-MAD relaxed 112 starts, which were made by docking it at random sites. It then tried 96 changes to the lowest. Another learned potential relaxed 144 more starts. DFT relaxed 5 of the proposed structures.", "known_errors": ["Against 9 binding energies of H, O and small molecules on Ru, Rh and Ir, derived from measurements, the mean absolute error was 0.33 eV (29% of the mean size) in rev-vdW-DF2, 0.49 (43%) in r²SCAN+rVV10, 0.33 (29%) in optB88-vdW and 0.29 (25%) in RPBE. In rev-vdW-DF2, all of them were too strong. RPBE's error is mostly that of NH₃ and two alkanes, which it binds too weakly or not at all. In rev-vdW-DF2, 7 differences between them of over 0.2 eV (0.61 on average) were 25% off, and 100% had the right sign. So rev-vdW-DF2 missed our pass mark (0.2 eV and 25%, with differences under 50% off and 85% right in sign). Trends between faces are barely tested. No measured case had a halogen, a precursor or a large ligand, or was on Mo or a compound.", "A random 75 early fragments were searched again, about three times as hard and from another seed. In rev-vdW-DF2 that found a state over 0.1 eV lower (3% of a mean formation energy) in 6 of them, by at most 0.8 eV. The larger ones among them had had about 50 to 65 starts on PET-MAD, where later ones have 112."], "first_starts_that_became_something_else_on_PET-MAD": {"cyclo[C(CH2CH3)CCHCH2CH2]* + H*": 6, "[CH3][CH2][C]12[CH][CH]1[CH2][CH2]2*": 1, "cyclo[C(CH2CH3)CH(CH)CH2CH2]*": 1, "cyclo[C(CH2CH3)CH2CH2CCH]* + H*": 1}, "formation_energy_eV": {"reaction": "7 CH4(g) → cyclo[C(CH2CH3)CH2CH2CHCH]* + 8.5 H2(g)", "rev-vdW-DF2": 3.92, "r²SCAN+rVV10": 4.37, "optB88-vdW": 3.94, "RPBE": 6.4, "range": "2.48 eV, 53% of their mean size (0.45 eV without RPBE)", "signs": "agree"}, "in_rev-vdW-DF2": {"bonded": "H to 1 Ru; C to 1 Ru (×2); C to 2 Ru", "bonds_to_the_slab_Å": {"H2–Ru(s)": [1.97], "C8–Ru(s)": [2.13], "C9–Ru(s)": [2.4, 2.43], "C11–Ru(s)": [2.12]}, "own_bonds_Å": {"C1–C5": 1.53, "C5–C8": 1.52, "C8–C9": 1.46, "C9–C11": 1.45, "C11–C13": 1.53, "C8–C16": 1.54, "C13–C16": 1.55}, "bader_charge_e": -0.26, "bader_charges_e": {"C1": -0.03, "C5": 0.07, "C8": -0.12, "C9": -0.16, "C11": -0.14, "C13": 0.03, "C16": 0.02}, "work_function_eV": {"clean": 4.87, "with_it": 4.2}, "d_band_centre_of_the_bonded_atoms_when_clean_eV": -1.32, "largest_move_of_a_slab_atom_Å": 0.11, "wavenumbers_cm-1": "47 68 97 109 131 173 191 240 298 382 391 439 506 631 689 748 757 782 803 877 896 930 964 969 992 1028 1041 1105 1136 1159 1193 1208 1229 1253 1284 1285 1317 1333 1397 1409 1415 1425 1520 2518 2868 2887 2899 2922 2937 2942 2960 2987 2999 3072", "poses_and_their_eV_above_it_on_the_structures_mesh": [["H to 1 Ru; C to 1 Ru (×2); C to 2 Ru", 0.0], ["C to 1 Ru (×4); H to 1 Ru", 0.03], ["C to 1 Ru (×2); C to 2 Ru", 0.04], ["C to 1 Ru (×4); H to 1 Ru", 0.05], ["C to 1 Ru (×4); H to 1 Ru", 0.08]], "structure_Å": "C1 0.00 0.00 2.48; H2 0.70 0.56 1.78; H3 -1.02 -0.08 2.07; H4 -0.05 0.69 3.33; C5 0.61 -1.36 2.84; H6 0.35 -1.59 3.90; H7 1.71 -1.29 2.79; C8 0.12 -2.52 1.99; C9 0.97 -3.71 1.91; H10 2.02 -3.68 2.20; C11 0.18 -4.93 1.92; H12 0.59 -5.81 2.42; C13 -1.28 -4.56 2.20; H14 -1.58 -4.98 3.17; H15 -1.97 -4.97 1.44; C16 -1.32 -3.01 2.23; H17 -2.04 -2.60 1.50; H18 -1.65 -2.65 3.22; Ru(s) 0.22 0.34 -0.12; Ru(s) 0.61 -2.34 -0.07; Ru(s) 0.87 -5.05 -0.09"}, "run_times": ["a search for a fragment's poses with the learned potential PET-MAD (98 atoms): 968 s on 16 vCPUs (Intel Xeon).", "relaxations with a learned potential, and not DFT (98 atoms): 38 s on one shared H100.", "rev-vdW-DF2 relaxation of a slab, 6 runs (80 to 98 atoms): 45 to 622 s each on 16 vCPUs (AMD EPYC, Intel Xeon).", "rev-vdW-DF2 single point on a slab, with a search for lower electronic states, 4 runs (80 to 98 atoms): 31 to 874 s each on 16 vCPUs (AMD EPYC).", "r²SCAN+rVV10 single point on a slab, with a search for lower electronic states, 2 runs (80 to 98 atoms): 170 to 654 s each on 16 vCPUs (AMD EPYC, Intel Xeon).", "optB88-vdW single point on a slab, with a search for lower electronic states, 2 runs (80 to 98 atoms): 45 to 234 s each on 16 vCPUs (AMD EPYC, Intel Xeon).", "RPBE single point on a slab, with a search for lower electronic states, 2 runs (80 to 98 atoms): 39 to 86 s each on 16 vCPUs (AMD EPYC, Intel Xeon).", "rev-vdW-DF2 force constants of an adsorbate by finite differences in the DFT code, 3 runs (98 atoms): 747 to 1,967 s each on 16 vCPUs (AMD EPYC, Intel Xeon)."]}